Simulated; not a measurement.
{"formula": "Bi3O4Cl", "space_group": "C2/c", "property": "relaxed structure and ground state", "method": {"name": "r²SCAN", "program": "ABINIT 10.8.3", "in_general": "The crystal is relaxed with density functional theory in ABINIT, a plane-wave PAW code, using r²SCAN, a meta-GGA functional, with spin. DFT starts from a learned potential's guess (PET-MAD or PET-OMat) where that lies near the starting structure, and from the starting structure too where the guess goes far. A few collinear magnetic orders are tried wherever a moment survives, and the relaxation keeps the starting symmetry unless such an order lowers it. All this is at 0 K, for perfectly ordered crystals, without zero-point energy, spin–orbit coupling, a Hubbard U or long-range dispersion forces. ABINIT's PAW files are the JTH set, which was made with PBE.", "caveats": ["Spin–orbit coupling, which is left out, may narrow this gap. In our tests on 266 insulators with bismuth, pooled over methods from PBE and r²SCAN to hybrids and G₀W₀, it took 0.45 eV off the gap in the median, and up to 1.7.", "With this program's PAW files, the formation energies of some oxides, nitrides and fluorides lay 0.04 to 0.07 eV per atom from another program's in tests."]}, "structure": {"cell": {"a": 19.464, "b": 5.69, "c": 5.731, "beta": 105.69}, "sites": [["Bi", "4e", 0, 0.7047, 0.25], ["Bi", "8f", 0.1455, 0.2054, 0.4362], ["O", "8f", 0.0648, 0.4311, 0.4824], ["O", "8f", 0.0927, 0.0388, 0.108], ["Cl", "4c", 0.25, 0.25, 0]], "relaxed_in": "r²SCAN", "starting_structure": "a measured one from the Crystallography Open Database", "before_relaxation": {"space_group": "C2/c", "cell": {"a": 19.281, "b": 5.648, "c": 5.695, "beta": 105.65}, "sites": [["Bi", "4e", 0, 0.7075, 0.25], ["Bi", "8f", 0.1466, 0.2078, 0.4332], ["O", "8f", 0.0651, 0.4337, 0.4794], ["O", "8f", 0.0931, 0.0381, 0.1074], ["Cl", "4c", 0.25, 0.25, 0]]}}, "values": {"volume_Å3_per_atom": 19.1, "density_g_per_cm3": 7.9, "formation_energy_eV_per_atom": -1.343, "band_gap_eV": 3.0, "least_direct_gap_eV": 3.07, "magnetic_order": "none"}, "measured": ["Measured at an unlisted temperature: a = 19.281 Å, b = 5.648 Å, c = 5.695 Å and β = 105.65° (Zeitschrift für Kristallographie - New Crystal Structures 213, 695, 1998; COD 8101670). The relaxed volume is 2.3% larger. In the measured cell, the relaxed fractional coordinates put every atom within 0.04 Å of its measured place."], "notes_on_the_results": {"notes": ["Relaxed Bi₃O₄Cl: space group C2/c, 16 atoms in the primitive cell, 19.10 Å³ per atom, 7.90 g/cm³", "Neighbours: Bi1 has 8 O (4 at 2.21 to 2.36 and 4 at 2.76 to 2.89 Å). Bi2 has 3 O (1 at 2.10, 1 at 2.11 and 1 at 2.12 Å) and 4 Cl at 3.25 to 3.67 Å [BiO₃ trigonal pyramid; 1 more O at 3.36 Å]. O1 has 3 Bi (1 at 2.10, 1 at 2.21 and 1 at 2.36 Å). O2 has 4 Bi (2 at 2.11 to 2.12 and 2 at 2.76 to 2.89 Å, the nearest two 122° apart). Cl has 8 Bi at 3.25 to 3.67 Å. The shortest Bi–Bi distance is 3.69 Å.", "Formation energy: −1.343 eV per atom, from rhombohedral Bi (space group R-3m), O₂ molecules and Cl₂ molecules.", "Magnetism: no moments survive from a start with parallel spins.", "Band gap (r²SCAN): 3.00 eV, indirect, from the zone-boundary point k = (0.5, 0.5, 0) to the zone-boundary point k = (1, 0, 0). The least direct gap is 3.07 eV, at the zone-boundary point k = (1, 0, 0). Spin–orbit coupling, which is left out, may narrow this gap. In our tests on 266 insulators with bismuth, pooled over methods from PBE and r²SCAN to hybrids and G₀W₀, it took 0.45 eV off the gap in the median, and up to 1.7. Here k is in the reciprocal axes of the conventional cell."]}, "run_times": {"this_calculation": ["ABINIT, r²SCAN single point (16 atoms, 20 k-points, spin-polarised, light settings): 7.7 min on 16 vCPUs (AMD EPYC).", "The learned potential PET-OMat, finite-difference Hessian to precondition DFT's relaxation, 2 runs (16 atoms): 9 to 12 s each on 4 vCPUs (Intel Xeon).", "ABINIT, r²SCAN relaxation, 2 runs (16 atoms): 21 min (20 k-points, 5 steps) and 24 min (64 k-points, 3 steps) on 16 vCPUs.", "ABINIT, r²SCAN single point with band energies (16 atoms, 36 k-points, bands at 127 k-points): 14 min on 16 vCPUs (AMD EPYC).", "Together these used 18 vCPU-hours."]}}